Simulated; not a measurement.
{"formula": "Ba2CuF6", "space_group": "Cmce", "property": "infrared spectrum", "method": {"name": "r²SCAN, from the harmonic vibrations at Γ and the Born charges, with those charges from Berry phases, and with the electronic permittivity in HSE06", "program": "dft", "known_error": "In our tests of r²SCAN on 200 measured infrared and Raman lines of 41 crystals, half of the frequencies were within 1.6% and nine in ten within 7%, soft ones worst, but no intensity was compared with a measurement; none of those tests was on a magnet."}, "notes": ["In our tests HSE06's electronic permittivity was 5% below the measured one in MnO, and 7 to 25% below PBEsol+U's in four oxides.", "By symmetry, the optical modes are 5Ag + 7B1g + 6B2g + 6B3g, seen in Raman spectra alone; 9B1u + 8B2u + 5B3u, seen in infrared spectra alone; and 5Au, seen in neither.", "The lines are at their harmonic, transverse frequencies. Stability away from Γ wasn't calculated. Intensities are areas, averaged over directions and for a mole of the formula as it's written. A relative one has the largest as 100, and is null where symmetry forbids the line. Brackets give the direction of the field that is absorbed. Only the main shares of the kinetic energy are given. A line with no motion named may still stretch bonds.", "The remaining notes are on the crystal's structure and ground state.", "r²SCAN can choose the wrong magnetic order, or give one to a crystal that really has none."], "caution": "Some of these results are doubtful; see the notes after them.", "values": {"infrared_active_lines": 22, "strongest_line_cm-1": 212, "its_intensity_km_per_mol": 323, "total_intensity_km_per_mol": 1918, "highest_polar_longitudinal_frequency_cm-1": 555, "lines": [{"frequency_cm-1": 30, "symmetry": "B1g", "relative_intensity": null, "raman_active": true, "kinetic_energy": "F 76%, Ba 24%"}, {"frequency_cm-1": 69, "symmetry": "B1u (∥ c)", "relative_intensity": 20, "raman_active": false, "kinetic_energy": "Ba 41%, F 37%, Cu 22%"}, {"frequency_cm-1": 69, "symmetry": "B2g", "relative_intensity": null, "raman_active": true, "kinetic_energy": "Ba 69%, F 31%"}, {"frequency_cm-1": 78, "symmetry": "B1g", "relative_intensity": null, "raman_active": true, "kinetic_energy": "Ba 95%"}, {"frequency_cm-1": 84, "symmetry": "Au", "relative_intensity": null, "raman_active": false, "kinetic_energy": "Ba 96%"}, {"frequency_cm-1": 85, "symmetry": "B2u (∥ b)", "relative_intensity": 29, "raman_active": false, "kinetic_energy": "F 37%, Cu 32%, Ba 30%"}, {"frequency_cm-1": 89, "symmetry": "B1u (∥ c)", "relative_intensity": 9, "raman_active": false, "kinetic_energy": "Ba 72%, F 18%"}, {"frequency_cm-1": 92, "symmetry": "B2g", "relative_intensity": null, "raman_active": true, "kinetic_energy": "F 64%, Ba 36%"}, {"frequency_cm-1": 93, "symmetry": "B3g", "relative_intensity": null, "raman_active": true, "kinetic_energy": "Ba 98%"}, {"frequency_cm-1": 102, "symmetry": "B1g", "relative_intensity": null, "raman_active": true, "kinetic_energy": "Ba 67%, F 33%"}, {"frequency_cm-1": 106, "symmetry": "Ag", "relative_intensity": null, "raman_active": true, "kinetic_energy": "F 91%"}, {"frequency_cm-1": 109, "symmetry": "B3u (∥ a)", "relative_intensity": 41, "raman_active": false, "kinetic_energy": "F 36%, Ba 34%, Cu 30%"}, {"frequency_cm-1": 118, "symmetry": "B1u (∥ c)", "relative_intensity": 2, "raman_active": false, "kinetic_energy": "F 70%, Cu 26%"}, {"frequency_cm-1": 122, "symmetry": "B2u (∥ b)", "relative_intensity": 0, "raman_active": false, "kinetic_energy": "F 53%, Cu 24%, Ba 23%"}, {"frequency_cm-1": 129, "symmetry": "B2u (∥ b)", "relative_intensity": 0, "raman_active": false, "kinetic_energy": "Ba 68%, Cu 29%"}, {"frequency_cm-1": 129, "symmetry": "Au", "relative_intensity": null, "raman_active": false, "kinetic_energy": "F 50%, Cu 50%"}, {"frequency_cm-1": 132, "symmetry": "B2g", "relative_intensity": null, "raman_active": true, "kinetic_energy": "F 85%"}, {"frequency_cm-1": 138, "symmetry": "B2g", "relative_intensity": null, "raman_active": true, "kinetic_energy": "Ba 78%, F 22%"}, {"frequency_cm-1": 144, "symmetry": "B1u (∥ c)", "relative_intensity": 0, "raman_active": false, "kinetic_energy": "F 77%, Cu 18%"}, {"frequency_cm-1": 147, "symmetry": "B1g", "relative_intensity": null, "raman_active": true, "kinetic_energy": "F 93%"}, {"frequency_cm-1": 155, "symmetry": "Ag", "relative_intensity": null, "raman_active": true, "kinetic_energy": "Ba 89%"}, {"frequency_cm-1": 159, "symmetry": "B2u (∥ b)", "relative_intensity": 11, "raman_active": false, "kinetic_energy": "F 77%, Cu 19%"}, {"frequency_cm-1": 191, "symmetry": "B1u (∥ c)", "relative_intensity": 91, "raman_active": false, "kinetic_energy": "F 54%, Cu 44%"}, {"frequency_cm-1": 200, "symmetry": "Ag", "relative_intensity": null, "raman_active": true, "kinetic_energy": "F 100%"}, {"frequency_cm-1": 202, "symmetry": "B3u (∥ a)", "relative_intensity": 0, "raman_active": false, "kinetic_energy": "F 100%"}, {"frequency_cm-1": 206, "symmetry": "B3g", "relative_intensity": null, "raman_active": true, "kinetic_energy": "F 100%"}, {"frequency_cm-1": 212, "symmetry": "B2u (∥ b)", "relative_intensity": 100, "raman_active": false, "kinetic_energy": "F 86%"}, {"frequency_cm-1": 222, "symmetry": "B1u (∥ c)", "relative_intensity": 27, "raman_active": false, "kinetic_energy": "F 85%"}, {"frequency_cm-1": 225, "symmetry": "Au", "relative_intensity": null, "raman_active": false, "kinetic_energy": "F 84%"}, {"frequency_cm-1": 227, "symmetry": "B2u (∥ b)", "relative_intensity": 6, "raman_active": false, "kinetic_energy": "F 72%, Cu 22%"}, {"frequency_cm-1": 230, "symmetry": "B3g", "relative_intensity": null, "raman_active": true, "kinetic_energy": "F 100%"}, {"frequency_cm-1": 234, "symmetry": "B1u (∥ c)", "relative_intensity": 2, "raman_active": false, "kinetic_energy": "F 84%"}, {"frequency_cm-1": 236, "symmetry": "B1g", "relative_intensity": null, "raman_active": true, "kinetic_energy": "F 96%"}, {"frequency_cm-1": 250, "symmetry": "B2u (∥ b)", "relative_intensity": 5, "raman_active": false, "kinetic_energy": "F 75%, Cu 24%"}, {"frequency_cm-1": 251, "symmetry": "B3u (∥ a)", "relative_intensity": 73, "raman_active": false, "kinetic_energy": "F 77%, Cu 22%"}, {"frequency_cm-1": 254, "symmetry": "B1g", "relative_intensity": null, "raman_active": true, "kinetic_energy": "F 100%"}, {"frequency_cm-1": 256, "symmetry": "B2g", "relative_intensity": null, "raman_active": true, "kinetic_energy": "F 99%"}, {"frequency_cm-1": 262, "symmetry": "B1u (∥ c)", "relative_intensity": 0, "raman_active": false, "kinetic_energy": "F 81%, Cu 19%"}, {"frequency_cm-1": 278, "symmetry": "B1g", "relative_intensity": null, "raman_active": true, "kinetic_energy": "F 98%"}, {"frequency_cm-1": 286, "symmetry": "B2g", "relative_intensity": null, "raman_active": true, "kinetic_energy": "F 99%"}, {"frequency_cm-1": 296, "symmetry": "Ag", "relative_intensity": null, "raman_active": true, "kinetic_energy": "F 99%", "motion": "stretches Cu–F"}, {"frequency_cm-1": 308, "symmetry": "B3g", "relative_intensity": null, "raman_active": true, "kinetic_energy": "F 98%"}, {"frequency_cm-1": 318, "symmetry": "B3u (∥ a)", "relative_intensity": 48, "raman_active": false, "kinetic_energy": "F 96%"}, {"frequency_cm-1": 318, "symmetry": "Au", "relative_intensity": null, "raman_active": false, "kinetic_energy": "F 96%"}, {"frequency_cm-1": 352, "symmetry": "B3g", "relative_intensity": null, "raman_active": true, "kinetic_energy": "F 100%", "motion": "stretches Cu–F"}, {"frequency_cm-1": 425, "symmetry": "B1u (∥ c)", "relative_intensity": 25, "raman_active": false, "kinetic_energy": "F 70%, Cu 30%", "motion": "stretches Cu–F"}, {"frequency_cm-1": 427, "symmetry": "B2u (∥ b)", "relative_intensity": 56, "raman_active": false, "kinetic_energy": "F 70%, Cu 30%", "motion": "stretches Cu–F"}, {"frequency_cm-1": 460, "symmetry": "Ag", "relative_intensity": null, "raman_active": true, "kinetic_energy": "F 99%", "motion": "stretches Cu–F"}, {"frequency_cm-1": 473, "symmetry": "B3g", "relative_intensity": null, "raman_active": true, "kinetic_energy": "F 100%", "motion": "stretches Cu–F"}, {"frequency_cm-1": 514, "symmetry": "Au", "relative_intensity": null, "raman_active": false, "kinetic_energy": "F 67%, Cu 33%", "motion": "stretches Cu–F"}, {"frequency_cm-1": 524, "symmetry": "B3u (∥ a)", "relative_intensity": 47, "raman_active": false, "kinetic_energy": "F 66%, Cu 34%", "motion": "stretches Cu–F"}]}, "structure": {"cell": {"a": 15.785, "b": 5.831, "c": 5.925}, "sites": [["Ba", "8d", 0.35, 0, 0], ["Cu", "4a", 0, 0, 0], ["F", "8d", 0.1188, 0, 0], ["F", "8e", 0.25, 0.248, 0.25], ["F", "8f", 0, 0.2843, 0.1687]], "relaxed_in": "r²SCAN", "starting_structure": "a measured one from the Crystallography Open Database"}, "ground_state": {"method": "r²SCAN", "program": "dft", "energy_above_hull_meV_per_atom": 0, "magnetic_order": "ferromagnetic", "kind_of_order_is_decided_in_this_method": false}, "notes_on_the_results": {"notes": ["The second strongest line, at 191 cm⁻¹, is 91% as strong as the strongest, so a small error could make them change places.", "The Born charges, as means over directions and each element's atoms, are 2.70 for Ba, 1.95 for Cu and −1.22 for F.", "The remaining notes are on the crystal's structure and ground state.", "The crystal's relaxation moved far from the starting structure.", "The magnetic order is undecided, since the lowest states are too close to rank with confidence.", "Without a U, the gap in r²SCAN of a compound with moments on an open d shell can be several times too narrow."]}, "run_times": {"this_property": ["r²SCAN finite-difference Γ-point phonons with their ground state (18 atoms, 75 k-points, spin-polarised): 8.8 min on 16 vCPUs (AMD EPYC).", "r²SCAN single point with Berry-phase polarisation, 16 runs (18 atoms, 5×5×5 k-mesh, spin-polarised): 44 s to 1.8 min each on 16 vCPUs (AMD EPYC), summing to 21 min.", "HSE06 single point (18 atoms, 3×3×3 k-mesh, spin-polarised): 27 s on 16 vCPUs (AMD EPYC).", "HSE06 DFPT permittivity and Born charges with their ground state (18 atoms, 3×3×3 k-mesh, spin-polarised): 8.1 min on 32 vCPUs (AMD EPYC).", "Together these used 13 vCPU-hours."]}}